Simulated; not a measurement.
{"formula": "TaMn4Zn", "space_group": "F-43m", "property": "orbital make-up of the electronic states", "method": {"name": "r²SCAN, with Löwdin's projections of the states", "program": "our DFT code", "known_error": "In our tests on 61 crystals, our DFT code and VASP agreed within 0.05 eV on a centre and 1 point on a share nine times in ten, but another choice of orbitals often changes a share by 10 to 60% of itself, and typically moves a centre by 0.1 eV, or by 0.3 for an early metal's d and 0.7 for a metal's p."}, "notes": ["Our DFT code projects the states on free atoms' orbitals, made orthogonal by Löwdin's method, and our own script averages over energy, so counts and shares are approximate.", "A shell's centre is the mean energy of the middle 80% of its filled states, over all its element's atoms, and its marks are the means around their 10% and 90% points. Its count includes its share of the bonds, so a formally empty shell has one too.", "In our tests against measurement (in arXiv:1505.05245 and arXiv:2007.11150), r²SCAN put the d states of Zn and Cd 1.6 to 3.2 eV too high.", "Energies are from the Fermi level, and states are counted down to −12 eV, or −17 for Ta 5d and Zn 3d. A shell may have gaps between its marks, so its centre is a mean and needn't be a level. Weight in a distant band can pull a mark far out, and the centre too.", "Densities of states are of both spins, and are converged to about 5%, except beside narrow peaks and in dips. Those at the Fermi level are averaged over about 0.1 eV, so beside a steep edge they take in its tail.", "The rest of the states lies in shells that aren't named, such as most elements' outer s, or in no orbital, as between the atoms. Most metals' empty p shells aren't projected on, so their neighbours' counts and shares take in part of that weight.", "These states are calculated without spin–orbit coupling, which would split Ta 5d.", "The remaining notes are on the crystal's structure and ground state.", "r²SCAN can give a metal moments that are too large, or that the real one lacks, and can choose the wrong order."], "caution": "The crystal's structure or ground state is in some doubt; see the notes after the results.", "values": {"filled_shells": {"Ta 5d": {"electrons_per_atom": 4.3, "centre_eV": -2.34, "lower_mark_eV": -4.9, "upper_mark_eV": -0.7}, "Mn 3d": {"electrons_per_atom": 5.9, "centre_eV": -2.37, "lower_mark_eV": -4.3, "upper_mark_eV": -0.8}, "Zn 3d": {"electrons_per_atom": 9.9, "centre_eV": -7.3, "lower_mark_eV": -7.4, "upper_mark_eV": -7.1}}, "states_at_the_fermi_level_per_eV_per_atom": 0.53, "mean_states_per_eV_per_atom_in_ranges_from_the_fermi_level": {"−1.5 to 0 eV": 1.01, "−0.3 to 0 eV": 0.42, "0 to 0.3 eV": 0.72, "0 to 1.5 eV": 0.86}, "shares_at_the_fermi_level_percent": {"Mn 3d": 66, "Ta 5d": 16, "the rest": 18}, "states_at_the_fermi_level_per_eV_per_atom_of_its_element": {"Ta 5d": 0.5, "Mn 3d": 0.53, "Zn 3d": 0.015}}, "structure": {"cell": {"a": 6.84}, "sites": [["Ta", "4a", 0, 0, 0], ["Mn", "16e", 0.6236, 0.6236, 0.6236], ["Zn", "4c", 0.25, 0.25, 0.25]], "relaxed_in": "r²SCAN", "starting_structure": "a calculated one from the Alexandria database"}, "ground_state": {"method": "r²SCAN", "program": "our DFT code", "energy_above_hull_meV_per_atom": 152, "magnetic_order": "antiferromagnetic"}, "notes_on_the_results": {"notes": ["Within 1.5 eV of the Fermi level the density of states, per eV and atom and averaged over about 0.1 eV, is highest (1.71) at −1.30 eV. Within 1.5 eV of the Fermi level it is lowest (0.39) at −0.25 eV.", "The remaining notes are on the crystal's structure and ground state.", "In its magnetic order, a distortion strains the crystal by up to 0.7% and shifts atoms by up to 0.03 Å, which is averaged out in the structure that is given."]}, "run_times": {"this_property": ["Our DFT code, r²SCAN single point with density of states (12 atoms, 384 k-points, 1,960-point k-mesh for the density of states, spin-polarised): 79 s on 16 vCPUs (AMD EPYC)."]}}